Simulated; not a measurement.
{"formula": "NbNi3Zn2", "space_group": "P4/mmm", "property": "electric field gradients and quadrupole couplings", "method": {"name": "r²SCAN", "program": "our DFT code", "known_error": "In our tests on 74 crystals, 83 quadrupole couplings of various elements lay typically 10% from the measured ones, and within 25% four times in five, though small ones can be far off."}, "notes": ["The gradients are for atoms at rest. Vzz is the tensor's principal value of largest size. A coupling is the size of eQVzz/h, for the isotope's tabulated quadrupole moment Q (Stone, IAEA, INDC(NDS)-0833, 2021). A site's number counts its element's sites in the structure's order."], "caution": "Some of these results are doubtful; see the notes after them.", "values": {"sites": {"Nb": {"Vzz_1e21_V_per_m2": -3.35, "asymmetry": 0.0, "Vzz_axis": "along c", "isotope": "93Nb", "quadrupole_coupling_size_MHz": 25.9, "highest_NQR_line_MHz": 4.32}, "Ni1": {"Vzz_1e21_V_per_m2": -0.23, "asymmetry": 0.0, "isotope": "61Ni", "quadrupole_coupling_size_MHz": 0.916, "highest_NQR_line_MHz": 0.458}, "Ni2": {"Vzz_1e21_V_per_m2": 0.01}, "Zn": {"Vzz_1e21_V_per_m2": -0.23, "asymmetry": 0.0, "isotope": "67Zn", "quadrupole_coupling_size_MHz": 0.674, "highest_NQR_line_MHz": 0.202}}}, "structure": {"cell": {"a": 2.744, "c": 9.863}, "sites": [["Nb", "1a", 0, 0, 0], ["Ni", "1d", 0.5, 0.5, 0.5], ["Ni", "2h", 0.5, 0.5, 0.1885], ["Zn", "2g", 0, 0, 0.3439]], "relaxed_in": "r²SCAN", "starting_structure": "a calculated one from the Alexandria database"}, "ground_state": {"method": "r²SCAN", "program": "our DFT code", "energy_above_hull_meV_per_atom": 31, "magnetic_order": "none"}, "notes_on_the_results": {"notes": ["By Löwdin's projections, Nb's d orbitals hold 4.49 electrons, and dxy + dx²−y² − (dxz + dyz)/2 − dz² is +0.20, with z along the axis of Vzz. These counts move charge from anions to cations, so they compare only between sites with like neighbours, and to about 0.03 electron. A positive imbalance makes Vzz more positive, but uneven p orbitals, which aren't counted, often outweigh it.", "The gradient at Ni1 and Ni2 is less sure than the known error says. In our repeats of gradients over 0.3 × 10²¹ V/m² that passed our other checks, our DFT code's and VASP's sizes differed by over a quarter at 17 of 48 sites of Ni and 12 of 44 of Ir, against 4% of all others.", "At Ni1, Ni2 and Zn, a coarser mesh of k-points may change the gradient by up to a quarter, or by 0.04 × 10²¹ V/m² where it is small.", "At Ni2 the asymmetry comes out as 0.00, and 61Ni's coupling and highest NQR line as 0.024 and 0.012 MHz. Only Vzz is given as a value, and it shows only that the gradient is near zero, since in a metal so small a one may be mostly the k-mesh's noise."]}, "run_times": {"this_property": ["Our DFT code, r²SCAN single point with electric field gradients (6 atoms, 5,292 k-points): 15 s on 16 vCPUs (AMD EPYC).", "Our DFT code, r²SCAN single point with electric field gradients (6 atoms, 2,560 k-points): 21 s on 4 vCPUs (AMD EPYC).", "Our DFT code, r²SCAN single point (6 atoms, 1,176 k-points): 18 s on 4 vCPUs (AMD EPYC).", "Together these used 6.6 vCPU-minutes."]}}